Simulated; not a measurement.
{"formula": "BaCa3S4", "space_group": "P6_3/mmc", "property": "band gap under pressure", "method": {"name": "r²SCAN+rVV10, from cells of slightly less and more volume with the shape and atoms relaxed, at 0 K", "program": "dft", "known_error": "In our tests of r²SCAN on nine mostly stiff crystals without moments, the gap's dE/d ln V was on average 1.0 eV from the measured one and its dE/dP 7 meV per GPa, though a soft crystal's error per GPa can be many times that."}, "notes": ["The remaining notes are on the crystal's structure and ground state.", "The gap in r²SCAN+rVV10 is typically 20 to 30% too narrow, by our tests."], "values": {"gap_slope_with_pressure_meV_per_GPa": -29.8, "gap_slope_with_log_volume_eV": 1.72, "least_direct_gap_slope_with_log_volume_eV": 1.06, "hydrostatic_bulk_modulus_GPa": 57.6}, "structure": {"cell": {"a": 4.103, "c": 27.334}, "sites": [["Ba", "2c", "1/3", "2/3", 0.25], ["Ca", "2a", 0, 0, 0], ["Ca", "4f", "1/3", "2/3", 0.6179], ["S", "4e", 0, 0, 0.1765], ["S", "4f", "1/3", "2/3", 0.059]], "relaxed_in": "r²SCAN+rVV10", "starting_structure": "a calculated one from the Alexandria database"}, "ground_state": {"method": "r²SCAN+rVV10", "program": "dft", "energy_above_hull_meV_per_atom": 40, "band_gap_eV": 2.45, "magnetic_order": "none"}, "notes_on_the_results": {"notes": ["With 2% less and more volume (steps of 0.02 in ln V), and the shape and atoms relaxed, the pressure changes by +1.20 and −1.11 GPa, which is a bulk modulus of 57.6 GPa. Each 1% of volume changes a by 0.35% and c by 0.29%.", "The r²SCAN+rVV10 gap changes by −36 meV when squeezed and by +33 meV when stretched, so dE/d ln V is 1.72 eV and dE/dP is −29.8 meV per GPa.", "The least direct gap changes by −22 meV when squeezed and by +20 meV when stretched, so its dE/d ln V is 1.06 eV and its dE/dP is −18.3 meV per GPa."]}, "run_times": {"this_property": ["r²SCAN+rVV10 relaxation in a fixed cell, 5 runs (16 atoms, 162 k-points): from 10 s (1 step) to 12 s (2 steps) on 16 vCPUs (AMD EPYC), summing to 57 s.", "r²SCAN+rVV10 single point with band energies, 3 runs (16 atoms, 36 k-points, bands at 27 k-points): 6 to 7 s each on 16 vCPUs (AMD EPYC), summing to 20 s.", "Together these used 21 vCPU-minutes."]}}